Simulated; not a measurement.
{"formula": "TiV5C4", "space_group": "C2/m", "property": "magnetic moments under pressure", "method": {"name": "r²SCAN, from cells of slightly less and more volume with the shape and atoms relaxed, at 0 K", "program": "dft", "known_error": "In our tests of r²SCAN on three strongly magnetic metals, the net moment's fall with pressure was within 12% of the measured one in two of them, but three times too small in YFe₂, and in 29 crystals whose d ln m/d ln V was 1 or more, another meta-GGA found no magnetic order in half, and typically differed by a factor of two in the rest."}, "caution": "The crystal's structure or ground state is in some doubt; see the notes after the results.", "values": {"log_moment_slope_with_log_volume": null, "hydrostatic_bulk_modulus_GPa": 232}, "structure": {"cell": {"a": 12.668, "b": 2.927, "c": 5.9, "beta": 106.3}, "sites": [["Ti", "2a", 0, 0, 0], ["V", "2c", 0, 0, 0.5], ["V", "4i", 0.3275, 0, 0.6727], ["V", "4i", 0.3371, 0, 0.1484], ["C", "4i", 0.1727, 0, 0.0942], ["C", "4i", 0.4925, 0, 0.7345]], "relaxed_in": "r²SCAN", "starting_structure": "a calculated one from the Alexandria database"}, "ground_state": {"method": "r²SCAN", "program": "dft", "energy_above_hull_meV_per_atom": 80, "magnetic_order": "ferromagnetic", "kind_of_order_is_decided_in_this_method": false}, "notes_on_the_results": {"notes": ["With 2% less and more volume (steps of 0.02 in ln V), and the shape and atoms relaxed, in the same magnetic order, the pressure changes by +4.85 and −4.42 GPa, which is a bulk modulus of 232 GPa. Each 1% of volume changes a by 0.33%, b by 0.31% and c by 0.33%, and the angles too.", "The moments are too weak for a slope, at 0.050 μB per atom. From the squeezed cell to the stretched one, the integral of the spin density's size is 0.033, 0.050 and 0.062 μB per atom.", "The remaining notes are on the crystal's structure and ground state.", "The magnetic order is undecided, since the lowest states are too close to rank with confidence. DFT often gives a metal weak moments that the real one lacks, so this one's may not be real."]}, "run_times": {"this_property": ["r²SCAN relaxation in a fixed cell, 9 runs (10 atoms, 972 k-points, spin-polarised): from 29 s (1 step) to 79 s (5 steps) on 16 vCPUs (AMD EPYC), summing to 7.9 min."]}}